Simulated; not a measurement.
{"formula": "Ti2NiPtAl2", "space_group": "P-6m2", "property": "magnetic moments under pressure", "method": {"name": "r²SCAN, from cells of slightly less and more volume with the shape and atoms relaxed, at 0 K", "program": "dft", "known_error": "In our tests of r²SCAN on three strongly magnetic metals, the net moment's fall with pressure was within 12% of the measured one in two of them, but three times too small in YFe₂, and in 29 crystals whose d ln m/d ln V was 1 or more, another meta-GGA found no magnetic order in half, and typically differed by a factor of two in the rest."}, "notes": ["The values leave out spin–orbit coupling.", "The remaining notes are on the crystal's structure and ground state.", "r²SCAN can give a metal moments that are too large, or that the real one lacks, and can choose the wrong order."], "values": {"log_moment_slope_with_log_volume": 1.99, "hydrostatic_bulk_modulus_GPa": 154}, "structure": {"cell": {"a": 4.321, "c": 5.436}, "sites": [["Ti", "2g", 0, 0, 0.2395], ["Ni", "1c", "1/3", "2/3", 0], ["Pt", "1f", "2/3", "1/3", 0.5], ["Al", "1d", "1/3", "2/3", 0.5], ["Al", "1e", "2/3", "1/3", 0]], "relaxed_in": "r²SCAN", "starting_structure": "a calculated one from the Open Quantum Materials Database"}, "ground_state": {"method": "r²SCAN", "program": "dft", "energy_above_hull_meV_per_atom": 52, "magnetic_order": "antiferromagnetic"}, "notes_on_the_results": {"notes": ["With 2% less and more volume (steps of 0.02 in ln V), and the shape and atoms relaxed, in the same magnetic order, the pressure changes by +3.20 and −2.95 GPa, which is a bulk modulus of 154 GPa. Each 1% of volume changes a by 0.24% and c by 0.52%.", "The integral of the spin density's size, which is 0.21 μB per atom, changes by −4.08% when squeezed and by +3.87% when stretched, so d ln m/d ln V is 1.99."]}, "run_times": {"this_property": ["r²SCAN relaxation in a fixed cell, 6 runs (24 atoms, 288 k-points, spin-polarised): from 53 s (1 step) to 3.8 min (4 steps) on 16 vCPUs, summing to 13 min."]}}